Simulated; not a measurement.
{"formula": "TlAlSiO4", "space_group": "Pnma", "property": "point defect", "of": {"defect": "interstitial O"}, "method": {"name": "r²SCAN supercell at one k-point, searched from several starting structures in PBEsol, relaxed in VASP, given its energies by single points in our DFT code, corrected for its size, and set against HSE06's band edges", "program": "VASP 6.6.1 for the supercells' structures, with our DFT code for their energies, our DFT code for the band edges and the permittivity, and pydefect 0.10.1 for the correction", "known_error": "This sort of defect wasn't checked systematically, but donors' levels deeper than 0.1 eV were 0.4 eV from measured ones on average, and anion vacancies' 0.6 eV; formation energies were 0.5 eV off for Schottky and Frenkel pairs, nearly all in halides, and a like calculation of neutral oxygen vacancies was 0.8 eV off. All those tests but the oxygen vacancies' had VASP's energies for the supercells, and not our DFT code's. The cells weren't relaxed again in our DFT code, which would usually change the energies only slightly. A capture's relaxation and emission peak are more sensitive to that."}, "notes": ["Charges from +2 to −2 were calculated, in a supercell of 56 atoms whose images lie 9.8 Å apart. There, at one mean-value k-point, away from Γ, VASP relaxed 18 defect structures with PBEsol, and then, with r²SCAN, the best at each charge that the defect held. A relaxation stops, often at its first step in the second functional, once it is predicted to gain under 4 meV more in the first or 8 meV in the second, and that gain is counted. One that runs out of steps may have up to 50 meV left. The size correction (after Kumagai and Oba) uses a static permittivity of 10 to 23 by axis.", "The remaining notes are on the crystal's structure and ground state.", "The gap in r²SCAN is typically 20 to 30% too narrow, by our tests.", "With spin–orbit coupling a gap in r²SCAN is usually too narrow, so it needn't be nearer the real one than the gap without."], "caution": "Some of these results are doubtful; see the notes after them.", "structure": {"cell": {"a": 8.198, "b": 5.408, "c": 9.51}, "sites": [["Tl", "4c", 0.009, 0.25, 0.1834], ["Al", "4c", 0.3079, 0.25, 0.9124], ["Si", "4c", 0.2087, 0.25, 0.5731], ["O", "4c", 0.0148, 0.25, 0.562], ["O", "4c", 0.269, 0.25, 0.734], ["O", "8d", 0.2146, 0.5075, 0.9932]], "relaxed_in": "r²SCAN", "starting_structure": "a measured one from the Crystallography Open Database"}, "values": {"host_band_gap_eV": 4.82, "stable_charges": [2, 1, 0, -1, -2], "transition_levels": [{"charges": "+2/+1", "above_valence_band_eV": 1.06, "below_conduction_band_eV": 3.77}, {"charges": "+1/0", "above_valence_band_eV": 1.07, "below_conduction_band_eV": 3.75}, {"charges": "0/-1", "above_valence_band_eV": 2.5, "below_conduction_band_eV": 2.32}, {"charges": "-1/-2", "above_valence_band_eV": 2.63, "below_conduction_band_eV": 2.2}], "formation_energy_with_fermi_level_at_valence_band_top_eV": {"+2": 0.7, "+1": 1.76, "0": 2.83, "-1": 5.33, "-2": 7.96}, "formation_energy_with_fermi_level_in_mid_gap_eV": 2.83, "growth_for_these_energies": {"favours_the_defect": "most", "chemical_potentials_from_elements_at_0_K_eV": {"O": -1.1}, "in_equilibrium_with": ["O₂ gas at 1000 K and 1 bar"]}, "opposite_growth": {"chemical_potentials_from_elements_at_0_K_eV": {"O": -3.12}, "in_equilibrium_with": ["elemental Tl", "solid Al₂O₃ from the Materials Project", "solid TlAlSi₃O₈ from the Materials Project"], "adds_to_formation_energy_eV": 2.02}, "unpaired_electrons": {"+2": 0, "+1": 1, "0": 0, "-1": 1, "-2": 0}, "capture_of_a_carrier": {"charge_before": -1, "captures": "hole", "zero_phonon_line_eV": 2.5, "relaxation_energy_eV": 1.83, "mean_phonon_energy_meV": 24, "huang_rhys_factor": 77.2, "classical_barrier_to_nonradiative_capture_eV": 0.06, "emission_peak_if_radiative_eV": null, "emission_width_at_300_K_eV": null}}, "ground_state": {"method": "r²SCAN", "program": "our DFT code", "energy_above_hull_meV_per_atom": 0, "magnetic_order": "none"}, "notes_on_the_results": {"notes": ["Aligned by the mean electrostatic potential, HSE06's valence-band top lies 0.66 eV below r²SCAN's, and its conduction-band bottom 0.21 eV above r²SCAN's, whose gap is 3.95 eV with the supercell's settings. These values leave out spin–orbit coupling, which narrows the ground state's gap by 0.22 eV. Unless it is said below, a deep level stays put while those edges move, so its depth changes by that edge's shift.", "The formation energies and levels are from single points in our DFT code with r²SCAN, at the same k-point, on the structures that VASP relaxed: the perfect cell's and the defect's at charges of +2, +1, 0, −1 and −2. The elements' energies are our DFT code's too, as the chemical potentials are. The structures, the spins, the orbitals that decide which states count and the relaxation that follows a capture are VASP's. So are r²SCAN's own gap and band edges above, and the energy by which the perfect crystal traps a carrier, which therefore compares only roughly with the energies here.", "At a charge of −2, it has 1 Si at 1.79 Å, 1 Al at 1.88 Å and 1 Tl at 2.52 Å, and one O atom has moved 1.0 Å away from it. At a charge of −1, with one unpaired electron and 84% of the atoms' spin on two O, it has 1 Si at 1.83 Å, 1 Al at 1.89 Å, 1 O at 2.04 Å and 1 Tl at 2.48 Å, and one O atom has moved 1.0 Å away from it. At a charge of 0, it has 1 O at 1.49 Å and 1 Al at 1.80 Å, and 2 O atoms have moved 0.7 to 0.8 Å off their sites. At a charge of +1, with one unpaired electron and 45% of the atoms' spin on one O, it has 1 O at 1.44 Å. At a charge of +2, it has 1 O at 1.47 Å, and one Tl atom has moved 0.8 Å off its site.", "From its element at 0 K, whatever else that would form, it costs 1.10 eV less.", "At a charge of −1 the defect can capture a hole from the valence-band top, which frees 2.50 eV. The atoms then move, by 8.7 amu^½ Å in mass-weighted distance, and give 1.83 eV to phonons, so the emission peaks at 0.68 eV. Of that relaxation, 0.42 eV is the correction for the cell's size, mostly for the ions' polarisation beyond it. The motion and its forces are only those within the cell. By the forces that set off that motion, the phonons' mean energy is 24 meV, and so the Huang–Rhys factor is 77. That makes the band 0.49 eV wide at half its height in the cold, and 0.75 eV at 300 K. The two states' parabolas cross 0.06 eV up, which is the classical barrier to capture without light. Any error in HSE06's gap passes into these energies. Stiff modes rule the phonons' mean energy, so the Huang–Rhys factor is a lower bound. By these energies so much of what the capture frees goes to phonons that it would hardly give light, so its peak and width are only for information. The hole is taken from its band's edge, though by this method it first traps itself in this crystal, by at least 1.06 eV, which would lower the zero-phonon line by as much. In our tests in GaN, this method's emission peaks were 0.15 to 0.9 eV too low.", "At a charge of 0 and −2 at least one starting structure didn't settle, or rearranged the whole cell, and is left out.", "O₂ is taken as no richer than at 1000 K and 1 bar, and all else is at 0 K. With the Fermi level less than 0.84 eV below the conduction-band bottom its energy is below zero, so it would form until it had pushed the Fermi level back.", "By this method, the last hole at a charge of +2 and +1 is bound hardly more deeply, if at all, than one that traps itself in the perfect crystal, which gains at least 1.06 eV with its self-interaction avoided. So it may belong or pass to the host, and those charges may not be stable. The charges +1 and −1 are stable by 0.06 eV at most, which is within this method's error, so they may not all be stable. Each charge's spin was chosen at a k-point that splits degenerate levels, and in PBEsol unless another came close there, so a higher one may be the true one. Only its likeliest places were calculated, so a lower one may have been missed. Only the nearest neighbours are listed, so longer bonds may be left out. In such a compound of Tl, HSE06's gap may be too wide as well as too narrow, and the levels' depths err with it. The edges' error also passes into the formation energies of charged states, and of those with a shallow or localised carrier.", "The remaining notes are on the crystal's structure and ground state.", "The crystal's relaxation began in space group P2_1/c with 28 atoms in the primitive cell, and ended within 0.03 Å of the higher symmetry of space group Pnma.", "Learned potentials relaxed some other structures of this formula and put them higher, and DFT didn't calculate them, so one may still be lower."]}, "run_times": {"this_property": ["Our DFT code, r²SCAN single point (28 atoms, 24 k-points): 19 s on 4 vCPUs (Intel Xeon).", "Our DFT code, r²SCAN single point (28 atoms, 90 k-points): 19 s on 16 vCPUs (Intel Xeon).", "Our DFT code, HSE06 single point (28 atoms, 18 k-points): 2.0 min on 16 vCPUs (Intel Xeon).", "Our DFT code, r²SCAN single point with band energies (28 atoms, 54 k-points, bands at 4 k-points): 13 s on 16 vCPUs (Intel Xeon).", "Our DFT code, r²SCAN DFPT Γ-point phonons, permittivity and Born charges with their ground state (28 atoms, 24 k-points, further k-points of its own for the field's response): 62 s on 16 vCPUs (AMD EPYC).", "pydefect, finite-size charge corrections, 19 runs: 2 to 7 s each on 4 vCPUs, summing to 50 s.", "Our DFT code, r²SCAN single point, 6 runs (1 k-point): from 18 s (57 atoms, charged cell) to 33 s (57 atoms, spin-polarised, charged cell) on 4 vCPUs (Intel Xeon), summing to 2.5 min.", "Its runs, timed or not, include those on the perfect crystal, and any on an element, but not those behind its hull of competing phases."]}}